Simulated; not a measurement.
{"formula": "Tl6SeI4", "space_group": "P4/mnc", "property": "the band gap in the modified Becke–Johnson potential, a semilocal stand-in for a hybrid", "method": {"name": "the mBJ potential, starting from the crystal as relaxed in r²SCAN+rVV10", "program": "VASP 6.6.1", "run_in": "mBJ", "in_general": "Tran and Blaha's potential (2009) is made for gaps. It is self-consistent on the ground state's structure and magnetic order, without spin–orbit coupling. In our tests against measured gaps, it erred by 0.2 eV without bias for 29 common s–p semiconductors, where r²SCAN was 0.55 too low. mBJ averaged 0.7 too low for wide-gap insulators, 0.4 for empty d shells and 1.3 for copper(I). Open d shells can be far off. VASP gives the potential and its levels, and our own scripts find the band edges.", "caveats": ["The authors of mBJ fitted its two parameters to the measured band gaps of 23 solids, and this crystal may have been among them."]}, "structure": {"cell": {"a": 9.126, "c": 9.696}, "sites": [["Tl", "4e", 0, 0, 0.3064], ["Tl", "8h", 0.1106, 0.3181, 0], ["Se", "2a", 0, 0, 0], ["I", "8g", 0.1632, 0.6632, 0.25]], "relaxed_in": "r²SCAN+rVV10", "starting_structure": "a measured one from the Crystallography Open Database"}, "values": {"band_gap_in_mBJ_in_eV": 1.99, "excess_of_the_least_direct_gap_over_the_band_gap_in_mBJ_in_eV": 0}, "notes_on_the_results": {"notes": ["Band gap in mBJ, by VASP, on the structure that r²SCAN+rVV10 gave: 1.99 eV, direct, at Γ.", "The potential's strength c, which follows from the cell's mean of |∇ρ|/ρ, is 1.25. Becke and Johnson's own potential has c = 1.", "Band gap in r²SCAN+rVV10 itself, by our DFT code in the ground state: 1.67 eV, direct, at Γ."]}, "run_times": {"this_calculation": ["VASP, mBJ ground state and band-edge search (22 atoms, 3×3×3 k-mesh): 35 min on 16 vCPUs (Intel Xeon)."]}}